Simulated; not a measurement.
{"formula": "BaCa2LaRh", "space_group": "P4/mmm", "property": "plasma frequency and Fermi velocity", "method": {"name": "r²SCAN", "program": "The DFT code and BoltzTraP2 26.3.1", "known_error": "In our tests on 28 metals, its plasma frequencies missed the measured ones by 13% in the median and were mostly too high, most of all in the magnets Fe and FeSn, at 1.7 and 2.6 times the measured."}, "notes": ["BoltzTraP2 interpolated the bands from 115 irreducible k-points. The sums over the Fermi surface are at 300 K, without spin–orbit coupling. The plasma frequency is Drude's, unscreened. All electrons are taken to have one mean free path λ, which isn't calculated. Correlations that make electrons heavier are left out.", "These are the figures of the magnetic order that is given, and can change much with that order."], "caution": "The crystal's structure or ground state is in some doubt; see the notes after the results.", "values": {"plasma_frequency_eV": 2.45, "rms_fermi_velocity_1e5_m_per_s": 3.21, "resistivity_times_mean_free_path_1e-16_ohm_m2": 28.1, "lowest_plasma_frequency_eV": 2.35, "highest_plasma_frequency_eV": 2.66, "resistivity_times_mean_free_path_along_best_axis_1e-16_ohm_m2": 25.5, "resistivity_times_mean_free_path_along_worst_axis_1e-16_ohm_m2": 29.6, "spin_polarisation_of_current_percent": -25}, "structure": {"cell": {"a": 5.904, "c": 5.445}, "sites": [["Ba", "1a", 0, 0, 0], ["Ca", "2e", 0, 0.5, 0.5], ["La", "1c", 0.5, 0.5, 0], ["Rh", "1d", 0.5, 0.5, 0.5]], "relaxed_in": "r²SCAN", "starting_structure": "a calculated one from the Alexandria database"}, "ground_state": {"method": "r²SCAN", "program": "dft", "energy_above_hull_meV_per_atom": 31, "magnetic_order": "ferromagnetic", "kind_of_order_is_decided_in_this_method": false}, "notes_on_the_results": {"notes": ["The plasma frequency is 2.35 eV in the ab plane and 2.66 along c, with a root mean square of 2.45.", "The resistivity times λ is 29.6 × 10⁻¹⁶ Ω m² in the ab plane and 25.5 along c, with a harmonic mean of 28.1.", "The mean plasma frequency is 1.50 eV for the majority spin and 1.94 eV for the minority spin, which add in squares. In these sums the two spins have 0.29 and 0.56 states per eV and atom, with root-mean-square velocities of 3.35 and 3.13 × 10⁵ m/s. With one relaxation time, the current's spin polarisation is 25%, in favour of the minority spin.", "The remaining notes are on the crystal's structure and ground state.", "The magnetic order is undecided, since the lowest states are too close to rank with confidence. DFT often gives a metal weak moments that the real one lacks, so this one's may not be real."]}, "run_times": {"this_property": ["r²SCAN single point with band energies (5 atoms, 432 k-points, bands at 54 k-points, spin-polarised): 38 s on 4 vCPUs (AMD EPYC).", "r²SCAN single point with band energies, 2 runs (5 atoms, 432 k-points, spin-polarised): 23 s (bands at 115 k-points) and 24 s (bands at 320 k-points) on 16 vCPUs (AMD EPYC).", "BoltzTraP2, band interpolation and Boltzmann transport, 2 runs (5 atoms, 8 bands): 3 s (54 irreducible k-points) and 3 s (115 irreducible k-points) on 4 vCPUs (AMD EPYC).", "Together these used 15 vCPU-minutes."]}}